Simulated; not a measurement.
{"formula": "ZrO2", "space_group": "P2_1/c", "property": "a dopant's or impurity's charge states, levels and formation energy", "of": {"defect": "Cl on O's site", "site": ["O", "4e", 0.4311, 0.167, 0.6554]}, "series": ["Guests on O's site in ZrO2 (P2_1/c)", "Cl on O's site in different crystals"], "results": {"r²SCAN": {"method": {"name": "r²SCAN supercell at one k-point, searched from several starting structures in PBEsol, with more supplied afterwards, corrected for its size, and set against HSE06's band edges, with the energies of the states that are stable or nearly so from a larger supercell of 144 atoms", "program": "VASP 6.6.1 for the supercells and the alignment of the band edges, and our DFT code for the host's permittivities, gap in HSE06 and competing phases, with our own scripts for the search, the relaxations and the size correction", "known_error": "As it's run here, 16 levels of single donors were 0.12 eV from measured ones on average, or 39% of their mean depth. It gave no value for 4 more, which may be the harder ones. The tests of the method as it's run here weren't blind: the calculation, and our rules for which values count, were refined after results on those cases had been seen, though nothing was fitted to them. With earlier builds and no larger supercell, a blind test missed our pass mark on 20 donors, whose depths were 0.15 eV from measured ones on average (75% of the mean depth). Formation energies were checked only for 8 interstitial 3d metals in Si, and were 0.43 eV (16%) from measured ones on average, and mostly too low.", "formation_energies": "They are VASP's, all lowered by 0.13 eV, which is our DFT code's difference from it on single points at a charge of +1, each with its own elements. That is because VASP's PAW files here are lighter."}, "values": {"host_band_gap_in_HSE06_eV": 5.21, "stable_charges": [3, 1, 0], "further_charges_may_be_stable": true, "transition_levels": [{"charges": "+3/+1", "above_valence_band_eV": 0.69, "below_conduction_band_eV": 4.52}, {"charges": "+1/0", "rests_on": "the carrier's orbital in the distorted cell without it, which avoids self-interaction", "above_valence_band_eV": 4.81, "below_conduction_band_eV": 0.4, "kind": "electron localised at the defect"}], "formation_energy_with_fermi_level_at_valence_band_top_eV": {"+3": -3.36, "+2": -2.45, "+1": -1.98, "0": 2.83, "-1": 8.04}, "formation_energy_with_fermi_level_in_mid_gap_eV": 0.62, "growth_for_these_energies": {"favours_the_defect": "most", "chemical_potentials_from_elements_at_0_K_eV": {"Cl": -2.74, "O": -5.42}, "in_equilibrium_with": ["solid ZrCl₂ from the Materials Project"]}, "unpaired_electrons": {"+3": 0, "+1": 0, "0": 1}, "capture_of_a_carrier": {"charge_before": 3, "captures": "electron", "zero_phonon_line_eV": 4.3, "relaxation_energy_eV": 3.44, "mean_phonon_energy_meV": null, "huang_rhys_factor": null, "classical_barrier_to_nonradiative_capture_eV": 0.05, "emission_peak_if_radiative_eV": null, "emission_width_at_300_K_eV": null}}, "bader_charges": {"method": "Bader's partition of r²SCAN's density in our DFT code, on VASP's structures and spins, in units of e. They are usually much smaller than formal charges.", "by_the_cell's_charge": {"+3": {"guest": -0.7, "atom_that_it_replaces": -1.32, "nearest_neighbours": [{"element": "Zr", "count": 3, "mean_charge": 2.65, "in_the_perfect_crystal": 2.69}, {"element": "O", "count": 7, "mean_charge": -1.34, "in_the_perfect_crystal": -1.35}]}, "+1": {"guest": -0.69, "atom_that_it_replaces": -1.32, "nearest_neighbours": [{"element": "Zr", "count": 3, "mean_charge": 2.64, "in_the_perfect_crystal": 2.69}, {"element": "O", "count": 6, "mean_charge": -1.34, "in_the_perfect_crystal": -1.34}]}}}, "second_code": {"method": "Our DFT code repeated the stable states in r²SCAN as single points on VASP's structures and spins, with its own PAW files and its own energies of the elements. It then searched each for a lower electronic state, with the spin free and the atoms held. The structures, the band edges, any change in a larger supercell and any hydrogen-like estimate are taken from the first calculation, so those aren't checked. For a localised carrier only the closed shell at its structure was repeated, since its energy is taken from that.", "levels_above_valence_band": {"(+3/+1)": {"VASP_eV": 0.69, "dft_eV": 0.72, "difference_as_percent_of_the_gap": 0.7}, "(+1/0)": {"VASP_eV": 4.81, "dft_eV": 4.82, "difference_as_percent_of_the_gap": 0.1}}, "formation_energy_from_the_elements_in_mid_gap": {"VASP_eV": 3.43, "dft_eV": 3.3, "difference_as_percent": -3.8}, "search_by_charge": {"+3": "It found no state more than 0.05 eV lower.", "+1": "It found no state more than 0.05 eV lower."}}}, "HSE06": {"method": {"name": "HSE06 supercell at one k-point, with the atoms relaxed from where r²SCAN left them after a search in PBEsol, and from the structures that were supplied afterwards, and corrected for its size, with r²SCAN's changes of energy in a larger supercell of 144 atoms", "program": "Our DFT code, after the semilocal runs in VASP 6.6.1, with our own scripts for the search, the relaxations and the size correction", "known_error": "As it's run here, 19 levels of single donors were 0.10 eV from measured ones on average, or 32% of their mean depth. It gave no value for 1 more, which may be the harder ones. The tests of the method as it's run here weren't blind: the calculation, and our rules for which values count, were refined after results on those cases had been seen, though nothing was fitted to them. With an earlier build of VASP, no larger supercell and the atoms held, a blind test missed our pass mark on 20 donors, whose depths were 0.13 eV from measured ones on average (59% of the mean depth)."}, "values": {"host_band_gap_eV": 5.29, "stable_charges": [3, 1, -1], "further_charges_may_be_stable": true, "transition_levels": [{"charges": "+3/+1", "above_valence_band_eV": 0.86, "below_conduction_band_eV": 4.43}, {"charges": "+1/-1", "above_valence_band_eV": 4.98, "below_conduction_band_eV": 0.31}]}}, "DD-RSH-CAM": {"method": {"name": "DD-RSH-CAM supercell at one k-point, with the atoms relaxed from where r²SCAN left them after a search in PBEsol, and from the structures that were supplied afterwards, and corrected for its size, with r²SCAN's changes of energy in a larger supercell of 144 atoms", "program": "Our DFT code, after the semilocal runs in VASP 6.6.1, with our own scripts for the search, the relaxations and the size correction", "known_error": "As it's run here, 20 levels of single donors were 0.15 eV from measured ones on average, or 50% of their mean depth, and mostly too deep. The tests of the method as it's run here weren't blind: the calculation, and our rules for which values count, were refined after results on those cases had been seen, though nothing was fitted to them. With an earlier build of VASP, no larger supercell and the atoms held, a blind test missed our pass mark on 17 donors, whose depths were 0.19 eV from measured ones on average (79% of the mean depth)."}, "values": {"host_band_gap_eV": 6.33, "stable_charges": [3, 1, -1], "further_charges_may_be_stable": true, "transition_levels": [{"charges": "+3/+1", "above_valence_band_eV": 1.58, "below_conduction_band_eV": 4.75}, {"charges": "+1/-1", "above_valence_band_eV": 5.7, "below_conduction_band_eV": 0.63}]}}}, "agreement": "The functionals r²SCAN, HSE06 and DD-RSH-CAM agree that this defect can turn positive (a donor level), but not on whether it can also turn negative (an acceptor level): in r²SCAN it is stable at a charge of +3, +1 and 0; in HSE06 and DD-RSH-CAM at +3, +1 and −1. A level counts here however deep it is, and needn't dope the crystal. Further charges may be stable in each. Of the levels that can be compared, (+3/+1) differs most: r²SCAN, HSE06 and DD-RSH-CAM put it 13%, 16% and 25% of the way up their gaps, and differ by 12% of the gap. These results aren't independent: they share the structures that were supplied, the hybrids otherwise start from r²SCAN's structures and spins, or from each other's, and try no other charge, and r²SCAN takes HSE06's band edges.", "formation_energy_from_the_elements_in_mid_gap": {"about": "The guest comes from its element at 0 K, and any atom that it replaces returns to its own, so no compound limits their chemical potentials. The Fermi level is in the middle of HSE06's gap, and each method has its own lowest charge there. The elements have r²SCAN's structures and magnetic orders in each method, but for weak moments and moves worth under 0.05 eV, and any change that r²SCAN found in a larger supercell is added in each, unless the notes on HSE06 say otherwise. Unless it's noted otherwise, the r²SCAN and rev-vdW-DF2 values are VASP's, shifted by our DFT code's difference from it on single points in r²SCAN. The HSE06 value comes from the same code and supercells as its levels, with no dispersion forces. The rev-vdW-DF2 value comes from single points in VASP on r²SCAN's structures and spins, at each charge within 0.5 eV of the lowest in r²SCAN. HSE06's and rev-vdW-DF2's formation energies haven't been checked against measurements.", "r²SCAN": {"program": "VASP, shifted towards our DFT code", "charge": 1, "energy_eV": 3.3}, "HSE06": {"program": "our DFT code", "charge": 1, "energy_eV": 3.31, "by_charge_with_fermi_level_at_valence_band_top_eV": {"+3": -1.06, "+1": 0.66, "−1": 10.62}}, "rev-vdW-DF2": {"program": "VASP, shifted towards our DFT code", "charge": 1, "energy_eV": 3.21}, "agreement": {"on_the_sign": "they agree", "spread_eV": 0.1, "spread_as_percent_of_the_mean_size": 3}}, "explaining_quantities": {"about": "These are for the first supercell, and the charges that came out stable, except those whose energy is only an estimate. Each functional relaxes from the last one's structure, and stops once it's predicted to gain under 8 meV more (16 in r²SCAN, after its first step), so distances may be a few hundredths of an Å off its own minimum, or still the last one's. One k-point can split bonds that should be equal, by as much as 6% for a soft centre in a narrow gap, and so a splitting of that size doesn't show a real distortion. A guest's move off its site may be false too. Orbitals are Kohn–Sham ones at the supercell's one k-point, which misses the band edges, and count from that functional's own valence-band top with no correction for the cell's charge, so they aren't transition levels. The nearest atoms needn't all be bonded.", "host_band_edges_on_r²SCAN's_structure_with_the_mean_potentials_aligned": {"r²SCAN": {"valence_band_top_eV": 0.0, "conduction_band_bottom_eV": 4.15}, "HSE06": {"valence_band_top_eV": -0.7, "conduction_band_bottom_eV": 4.51}}, "host_static_permittivity_in_r²SCAN_principal_values": [16.5, 21.0, 22.8], "r²SCAN": {"moments_and_shares": "within VASP's atomic spheres", "nearest_atoms_of_the_replaced_atom_Å": {"Zr": [2.05, 2.07, 2.16], "O": [2.55]}, "by_charge": {"+3": {"nearest_atoms_Å": {"Zr": [2.44, 2.48, 2.8], "O": [2.65, 2.73, 2.85, 2.89, 2.9, 2.92, 2.96, 3.01, 3.01]}, "guest_off_its_site_Å": 1.06, "largest_move_of_a_host_atom_Å": 1.06, "the_cell's_moment_μB": 0, "highest_filled_orbital": {"eV": -0.05, "percent_on_the_guest": 2}, "lowest_empty_orbital": {"eV": 3.74, "percent_on_the_guest": 1}}, "+1": {"no_atom_moved_in_this_functional": true, "nearest_atoms_Å": {"Zr": [2.43, 2.43, 2.63], "O": [2.63, 2.66, 2.72, 2.79, 2.81, 2.96, 2.97, 3.02, 3.02]}, "guest_off_its_site_Å": 0.69, "largest_move_of_a_host_atom_Å": 0.33, "the_cell's_moment_μB": 0, "highest_filled_orbital": {"eV": -0.09, "percent_on_the_guest": 1}, "lowest_empty_orbital": {"eV": 4.22, "percent_on_the_guest": 0}}, "0": {"nearest_atoms_Å": {"Zr": [2.41, 2.42, 2.61], "O": [2.67, 2.7, 2.74, 2.8, 2.82, 2.94]}, "guest_off_its_site_Å": 0.64, "largest_move_of_a_host_atom_Å": 0.34, "percent_of_the_trapped_carrier_on_the_guest": 1}}}, "HSE06": {"moments_and_shares": "Hirshfeld's and Voronoi's, in our DFT code", "nearest_atoms_of_the_replaced_atom_Å": {"Zr": [2.06, 2.06, 2.15], "O": [2.54]}, "by_charge": {"+3": {"nearest_atoms_Å": {"Zr": [2.45, 2.47, 2.83, 3.05], "O": [2.64, 2.73, 2.84, 2.9, 2.9, 2.94, 2.97, 2.99]}, "guest_off_its_site_Å": 1.06, "largest_move_of_a_host_atom_Å": 1.06, "the_cell's_moment_μB": 0, "highest_filled_orbital": {"eV": -0.03, "percent_on_the_guest": 3}, "lowest_empty_orbital": {"eV": 5.2, "percent_on_the_guest": 3}}, "+1": {"nearest_atoms_Å": {"Zr": [2.43, 2.43, 2.63], "O": [2.64, 2.65, 2.71, 2.8, 2.8, 2.96, 2.97, 3.02]}, "guest_off_its_site_Å": 0.68, "largest_move_of_a_host_atom_Å": 0.34, "the_cell's_moment_μB": 0, "highest_filled_orbital": {"eV": -0.1, "percent_on_the_guest": 1}, "lowest_empty_orbital": {"eV": 5.36, "percent_on_the_guest": 2}}, "-1": {"nearest_atoms_Å": {"Zr": [2.43, 2.44, 2.59], "O": [2.63, 2.68, 2.69, 2.78, 2.84, 2.95, 3.0, 3.02]}, "guest_off_its_site_Å": 0.61, "largest_move_of_a_host_atom_Å": 0.43, "the_cell's_moment_μB": 0, "highest_filled_orbital": {"eV": 4.42, "percent_on_the_guest": 1}, "lowest_empty_orbital": {"eV": 5.39, "percent_on_the_guest": 1}}}}, "DD-RSH-CAM": {"moments_and_shares": "Hirshfeld's and Voronoi's, in our DFT code", "nearest_atoms_of_the_replaced_atom_Å": {"Zr": [2.05, 2.07, 2.14], "O": [2.53, 2.56]}, "by_charge": {"+3": {"nearest_atoms_Å": {"Zr": [2.45, 2.47, 2.85, 3.04], "O": [2.63, 2.72, 2.83, 2.91, 2.91, 2.96, 2.97, 2.98]}, "guest_off_its_site_Å": 1.09, "largest_move_of_a_host_atom_Å": 1.06, "the_cell's_moment_μB": 0, "highest_filled_orbital": {"eV": 0.0, "percent_on_the_guest": 4}, "lowest_empty_orbital": {"eV": 6.32, "percent_on_the_guest": 3}}, "+1": {"nearest_atoms_Å": {"Zr": [2.43, 2.43, 2.61], "O": [2.64, 2.65, 2.7, 2.78, 2.81, 2.97, 2.98]}, "guest_off_its_site_Å": 0.68, "largest_move_of_a_host_atom_Å": 0.35, "the_cell's_moment_μB": 0, "highest_filled_orbital": {"eV": -0.08, "percent_on_the_guest": 2}, "lowest_empty_orbital": {"eV": 6.38, "percent_on_the_guest": 2}}, "-1": {"nearest_atoms_Å": {"Zr": [2.43, 2.44, 2.59], "O": [2.63, 2.67, 2.68, 2.75, 2.86, 2.95, 3.01, 3.03]}, "guest_off_its_site_Å": 0.61, "largest_move_of_a_host_atom_Å": 0.44, "the_cell's_moment_μB": 0, "highest_filled_orbital": {"eV": 4.82, "percent_on_the_guest": 1}, "lowest_empty_orbital": {"eV": 6.41, "percent_on_the_guest": 1}}}}}, "structure": {"host": {"relaxed_in": "r²SCAN", "relaxed_by": "our DFT code", "cell": {"a": 5.153, "b": 5.225, "c": 5.33, "beta": 99.41}, "sites": [["Zr", "4e", 0.2239, 0.0421, 0.2903], ["O", "4e", 0.0504, 0.7427, 0.5221], ["O", "4e", 0.4311, 0.167, 0.6554]], "starting_structure": "a measured one from the Crystallography Open Database"}, "defect_in_r²SCAN": {"supercell_vectors_Å": [[6.014, -5.225, -5.27], [6.014, 5.225, -5.27], [3.43, 0.0, 10.51]], "the_16_nearest_atoms_from_the_guest_by_charge_Å": {"+3": [["Zr", -1.14, 2.14, -0.29], ["Zr", 2.24, -0.84, -0.67], ["O", 1.0, -2.46, -0.06], ["O", -2.48, 0.82, 0.81], ["Zr", -1.47, -0.48, 2.34], ["O", -1.95, 0.84, -1.9], ["O", 0.71, 2.8, 0.14], ["O", 2.71, 0.71, 0.74], ["O", -2.07, -1.84, 0.93], ["O", -1.56, -1.87, -1.69], ["O", -0.31, 1.29, 2.71], ["O", 0.37, -1.42, 2.63], ["Zr", -0.54, -0.39, -2.97], ["O", 1.23, -1.33, -2.49], ["Zr", -3.15, -0.76, -0.68], ["Zr", 1.63, 2.32, 2.03]], "+1": [["Zr", 2.26, -0.85, -0.25], ["Zr", -1.12, 2.14, 0.27], ["O", 0.97, -2.42, 0.36], ["Zr", -0.55, -0.34, -2.55], ["O", -2.03, 0.88, -1.47], ["O", -0.35, 1.45, 2.28], ["O", -1.61, -1.87, -1.29], ["O", 1.25, -1.32, -2.14], ["O", -2.59, 0.81, 1.17], ["O", 2.64, 0.71, 1.16], ["O", -2.05, -1.75, 1.36], ["O", 0.76, 2.9, 0.41], ["Zr", -1.38, -0.27, 2.77], ["Zr", -3.18, -0.72, -0.26], ["O", 0.4, -1.32, 2.98], ["O", 0.64, 1.24, -3.1]], "0": [["Zr", 2.22, -0.91, -0.24], ["Zr", -1.22, 2.06, 0.32], ["Zr", -0.57, -0.37, -2.52], ["O", 0.94, -2.47, 0.39], ["O", -2.11, 0.82, -1.47], ["O", -0.42, 1.4, 2.31], ["O", 1.22, -1.36, -2.13], ["O", -1.64, -1.91, -1.27], ["O", 2.61, 0.67, 1.18], ["O", 0.73, 2.9, 0.49], ["O", -2.7, 0.68, 1.24], ["O", -2.06, -1.81, 1.39], ["Zr", -1.43, -0.33, 2.82], ["Zr", -3.2, -0.76, -0.24], ["O", 0.37, -1.36, 3.01], ["O", 0.61, 1.21, -3.08]]}}}, "notes": {"on all the methods": ["Charges from +3 to −1 were calculated, in a supercell of 72 atoms whose images lie 9.6 Å apart. There, at one mean-value k-point, away from Γ, VASP relaxed 49 defect structures with PBEsol, and then, with r²SCAN, the best at each charge that the defect held. A relaxation stops, often at its first step in the second functional, once it is predicted to gain under 4 meV more in the first or 8 meV in the second (16 after its first step), and that gain is counted. One that runs out of steps may have up to 50 meV left. The size correction (after Kumagai and Oba) uses a static permittivity of 17 to 23 by axis. Of the structures in PBEsol, 20 began from random distortions on the reported site, at charges of +1, 0 and −1, and eleven of these came to no usable end. Where PBEsol left other forms near the best there, the lowest few were relaxed in r²SCAN too. Last, one in PBEsol began from the best structure of a nearby charge. That stage found no clearly lower state that is counted. After all that, four more structures on the reported site were supplied, since other runs of ours suggested a lower state or a further stable charge. At +3, +2 and −1 there were four from a separate search of ours for the same defect, in r²SCAN and HSE06, whose moves of the atoms were copied from a wider supercell. Each was relaxed in r²SCAN in the first supercell and, if it was sound there, in the larger one, which decides. At +3 and +2 it gave the only state that the defect holds by itself in r²SCAN. At −1 it gave no clearly lower state that is counted in r²SCAN. This study's search in PBEsol hadn't reached +3 and +2. No such find was supplied at other charges, whose changes in the larger supercell stay as they were. Any other site is compared with this one as it was before those finds. Each of two sites of O had its own search through the charges. The numbers here are for the site O2, on which the defect costs least in r²SCAN, to within 0.05 eV, at a charge of 0.", "The levels on the other site are only for information, and are from r²SCAN's energies in the first supercell, counted from HSE06's valence-band top. On O1 it costs 0.82 eV more in mid-gap, and has (+1/0) at 4.62 eV.", "Only the nearest neighbours are listed, so longer bonds may be left out.", "An element's sites are numbered in the order in which the structure lists them.", "Every value leaves out spin–orbit coupling, which in r²SCAN hardly changes the host's gap.", "The host was relaxed with its symmetry kept. On a coarser k-mesh that both codes took, VASP's gap with the supercell's PAW files differs from our DFT code's in HSE06 by +0.003 eV (+0.1%), and in DD-RSH-CAM by +0.014 eV (+0.2%).", "DD-RSH-CAM's share of exact exchange comes from the electronic permittivity in r²SCAN, and wasn't made self-consistent. Fitted to the screening in the random-phase approximation on r²SCAN's bands, its inverse range is 1.47 Å⁻¹.", "The search can still miss a lower structure. In 91 settled defects of a random sample, twelve further random starting structures at each charge that they held lowered the least energy at some Fermi level by over 0.1 eV in 11, in r²SCAN's first supercell. The median of those falls was 0.4 eV (17% of the gap), and the largest 1.9 eV. Counting unstable charges too, 27 of 424 states fell by over 0.1 eV. This record's values include no such further random structures.", "To scale any error here, 0.1 eV is 1.9% of this crystal's gap in HSE06. The tests and other runs of ours that the methods' notes cite mostly used earlier builds of the programs."], "on r²SCAN": ["Aligned by the mean electrostatic potential, HSE06's valence-band top lies 0.70 eV below r²SCAN's, and its conduction-band bottom 0.36 eV above r²SCAN's, whose gap is 4.15 eV with the supercell's settings. Unless it is said below, a deep level stays put while those edges move, so its depth changes by that edge's shift.", "With r²SCAN, VASP also relaxed the states that are stable or nearly so in a larger supercell, of 144 atoms whose images lie 12.5 Å apart, and corrected them likewise. That changed their energies by +0.11 eV at +3, +0.03 eV at +2, +0.01 eV at +1, +0.02 eV at 0 with the electron trapped and +0.03 eV at −1. The results include those changes, while the structures and the relaxation that follows a capture are the first cell's. Any other charge takes the change of the nearest one that was repeated without a trapped carrier. Counting from the valence-band top, the first cell alone gave (+3/+1) at 0.74 eV; (+1/0) at 4.80 eV.", "The level (+3/+1) takes more than one electron at once (negative U), and there the charge +2 lies 0.22 eV higher. At the level (+1/0) the electron is localised on a single Zr (one with 1 Cl and 6 O neighbours). Its energy is taken from the orbital that it fills, in the distorted cell with that orbital empty, since r²SCAN would spread it out, and moves with the conduction-band bottom from r²SCAN to HSE06. It isn't known whether the defect can turn negative, since no starting structure in the search itself put a second electron into the first one's distortion.", "At a charge of +1, it has 3 Zr at 2.43 to 2.63 Å and 6 O at 2.63 to 2.96 Å, where O had 3 Zr at 2.05 to 2.16 Å and 4 O at 2.55 to 2.97 Å, and lies 0.7 Å off the site. At a charge of +3, it has 3 Zr at 2.44 to 2.80 Å and 7 O at 2.65 to 2.96 Å, where O had 3 Zr at 2.05 to 2.16 Å and 5 O at 2.55 to 2.97 Å (of which 1 Zr is now 3.05 Å away), and lies 1.1 Å off the site, and one O atom has moved 1.1 Å away from the defect's site, and two O have formed a bond of 1.47 Å. At a charge of 0 the defect has the localised electron. 53% of its orbital is on one Zr, with 15% on another Zr nearby. The first Zr's 6 bonds to O, of 2.03 to 2.33 Å, change by between −0.01 and +0.09 Å, and its bond to Cl, of 2.43 Å, shortens by 0.01 Å.", "At a charge of −1 it or the atoms near it can rearrange, but the best such structure that was found misses being stable by 0.01 eV where it comes nearest: it has 4 Zr at 2.40 to 2.85 Å and 5 O at 2.54 to 2.85 Å, where O had 3 Zr at 2.05 to 2.16 Å and 2 O at 2.58 to 2.96 Å, and lies 1.0 Å off the site.", "At a charge of +3 the defect can capture an electron from the conduction-band bottom, which frees 4.30 eV. The atoms then move, by 5.3 amu^½ Å in mass-weighted distance, and give 3.44 eV to phonons, so the emission peaks at 0.86 eV. Of that relaxation, 0.15 eV is the correction for the cell's size, mostly for the ions' polarisation beyond it. The motion and its forces are only those within the cell. The two states' parabolas cross 0.05 eV up, which is the classical barrier to capture without light. Any error in HSE06's gap passes into these energies. This capture is at the level (+3/+2), 0.91 eV above the valence-band top and 4.30 eV below the conduction-band bottom. That isn't among the levels above, since the state at a charge of +2 misses being stable by 0.22 eV where it comes nearest. In that state, with one unpaired electron and 56% of the atoms' spin on one O, it has 4 Zr at 2.45 to 2.94 Å and 8 O at 2.46 to 2.99 Å, where O had 3 Zr at 2.05 to 2.16 Å and 4 O at 2.55 to 2.97 Å, and lies 1.0 Å off the site. With the atoms held, the captured electron's level lies near its band as the supercell's own run has that, which needn't be at the edge from which these energies count. So it may be mixed with that band's states, which would weaken the forces, and the phonons' energy, the Huang–Rhys factor and any emission's width aren't settled. By these energies so much of what the capture frees goes to phonons that it would hardly give light, so its peak is only for information. In our tests of an earlier version of this method in GaN, emission peaks were 0.15 to 0.9 eV too low, or 4 to 26% of its gap.", "The study stops at a charge of +3, though the defect may have more electrons to lose. So a level may be missing, and the formation energy too high where the Fermi level is low.", "Cl₂ and O₂ are taken as no richer than at 1000 K and 1 bar, and all else is at 0 K. With the Fermi level less than 1.98 eV above the valence-band top its energy is below zero, so it would form until it had pushed the Fermi level back.", "The supercell's shape and volume were held, and the strain around this Cl reaches its images, so the formation energies may be too high or too low.", "The level (+3/+1) lies inside r²SCAN's own valence band, and would leave the gap if it moved with that edge to HSE06's. HSE06 often makes so wide a gap too narrow, by a few tenths of an eV or, in the widest, by over 2 eV, so levels may lie further from one edge or both than is given, and one just inside the true gap may be missed. The edges' error also passes into the formation energies of charged states, and of those with a shallow or localised carrier.", "At a charge of +3, some of the holes are in a bond between the host's own O atoms. In r²SCAN the lowest such bond that we found in the perfect crystal, calculated likewise, has its own level (+2/0) 0.51 eV above the valence-band top. To move two of the defect's holes into one far away would cost 0.35 eV at +3.", "The chemical potentials rest on energies at 0 K in r²SCAN, by our DFT code, of the elements, the host and any competing phases, each relaxed within its symmetry and searched for lower magnetic states in small cells. Those phases were picked from lists of known and predicted crystals by earlier calculations and learned potentials' estimates, so one may have been missed. Unmeasured cells that seem to be only the host with a little of the guest weren't counted.", "The formation energy depends only on the difference between the two chemical potentials, and other pairs may give the same.", "Between the charges +3 and +1 this Cl's Bader charge changes by only 0.01 e, so the carriers that make that difference probably lie mostly on the host's atoms."], "on HSE06": ["Our DFT code then relaxed the perfect cell and eight of the defect's structures in HSE06, on the same lattice. The perfect cell's atoms moved by up to 0.01 Å, which gained 0.04 eV, and the defect's structures were given the same moves beforehand. The valence-band top and the gap of 5.29 eV are HSE06's by our DFT code for the crystal's own cell, whose atoms were relaxed likewise, but on a k-mesh and with its symmetry kept. That widened the gap by 0.08 eV.", "At each structure's end our DFT code searched for a lower electronic state, with the net spin free. The atoms were held in that search, so it can miss a state that is lower only once they have moved. For the states that count it found none more than 0.03 eV lower.", "Last, this hybrid relaxed the defect straight from each supplied structure. At +3, +2 and −1 that gave the state that counts, whose gain on relaxing is from there.", "With r²SCAN, VASP also relaxed the states that are stable or nearly so in a larger supercell, of 144 atoms whose images lie 12.5 Å apart, and corrected them likewise. That changed their energies by +0.11 eV at +3, +0.03 eV at +2, +0.01 eV at +1, +0.02 eV at 0 and +0.03 eV at −1. HSE06 wasn't run in that cell, and its energies at those charges are given the same changes. Any other charge takes the change of the nearest one that was repeated without a trapped carrier. Where its own electron is spread and not trapped, that state takes the change of the one without it. But the hybrid's state takes 0.00 eV at −1 instead, which is r²SCAN's change for another of its structures or spins.", "As the Fermi level rises through the gap, the defect's charge goes from +3 to +1, then −1. (+3/+1) lies 0.86 eV above the valence-band top and 4.43 eV below the conduction-band bottom. It takes more than one electron at once (negative U), and there the charge +2 lies 0.45 eV higher. (+1/−1) lies 4.98 eV above the valence-band top and 0.31 eV below the conduction-band bottom. It takes more than one electron at once (negative U), and there the charge 0 lies 0.13 eV higher.", "Counting from the valence-band top, the study from r²SCAN's energies, in HSE06's gap of 5.21 eV on r²SCAN's structure, has (+3/+1) at 0.69 eV; (+1/0) at 4.81 eV. That study's energy at a charge of 0 isn't plain r²SCAN's, whose self-interaction tends to spread a carrier. The trapped electron's energy is taken from its orbital, as calculated in the same structure without that carrier.", "At a charge of +1, it has 3 Zr at 2.43 to 2.63 Å and 6 O at 2.64 to 2.96 Å, where O had 3 Zr at 2.05 to 2.15 Å and 4 O at 2.54 to 2.98 Å, and lies 0.7 Å off the site. At a charge of +3, it has 3 Zr at 2.45 to 2.83 Å and 8 O at 2.64 to 2.99 Å, where O had 3 Zr at 2.05 to 2.15 Å and 5 O at 2.54 to 2.98 Å (of which 1 Zr is now 3.05 Å away), and lies 1.1 Å off the site, and one O atom has moved 1.1 Å away from the defect's site, and two O have formed a bond of 1.44 Å. At a charge of −1, it has 3 Zr at 2.43 to 2.59 Å and 6 O at 2.63 to 2.95 Å, where O had 3 Zr at 2.05 to 2.15 Å and 5 O at 2.54 to 2.98 Å, and lies 0.6 Å off the site.", "The defect's own relaxation in HSE06 gained 0.64 eV at +3, 0.36 eV at +2, 0.01 eV at +1, 0.01 eV at 0 and 0.40 eV at −1. With self-interaction taken out, the study in r²SCAN traps an electron 0.40 eV from the conduction-band bottom, at a charge of 0. Methods can differ by half an eV or more on such a carrier, even on one structure.", "The following capture's numbers are only for information, and aren't settled, since one of its two states isn't counted as stable. At a charge of +3 the defect can capture an electron from the conduction-band bottom, which frees 3.98 eV. The atoms then move, by 5.1 amu^½ Å in mass-weighted distance, and give 3.51 eV to phonons, so the emission peaks at 0.46 eV. Of that relaxation, 0.11 eV is the correction for the cell's size, mostly for the ions' polarisation beyond it. The motion and its forces are only those within the cell. By the forces that set off that motion, the phonons' mean energy is 38 meV, and so the Huang–Rhys factor is 93. That makes the band 0.86 eV wide at half its height in the cold, and 1.09 eV at 300 K. The two states' parabolas cross 0.02 eV up, which is the classical barrier to capture without light. Any error in HSE06's gap passes into these energies. This capture is at the level (+3/+2), 1.31 eV above the valence-band top and 3.98 eV below the conduction-band bottom. That isn't among the levels above, since the state at a charge of +2 misses being stable by 0.45 eV where it comes nearest. In that state, with one unpaired electron and 69% of the atoms' spin on one O, it has 5 O at 2.38 to 2.89 Å and 2 Zr at 2.45 to 2.49 Å, where O had 3 Zr at 2.05 to 2.15 Å and 2 O at 2.54 to 2.98 Å (of which 1 Zr is now 2.94 Å away), and lies 1.0 Å off the site.", "The study stops at a charge of +3, though the defect may have more electrons to lose. So a level may be missing where the Fermi level is low.", "No starting structure in the search itself put a second electron into the first one's distortion, so a state with two may lie lower than any here, which would deepen its level or add one.", "HSE06 often makes so wide a gap too narrow, by a few tenths of an eV or, in the widest, by over 2 eV, so levels may lie further from one edge or both than is given, and one just inside the true gap may be missed.", "At a charge of +3, some of the holes are in a bond between the host's own O atoms. In HSE06 the lowest such bond that we found in the perfect crystal, calculated likewise, has its own level (+2/0) 0.67 eV above the valence-band top. To move two of the defect's holes into one far away would cost 0.38 eV at +3."], "on DD-RSH-CAM": ["Our DFT code then relaxed the perfect cell and eight of the defect's structures in DD-RSH-CAM, on the same lattice. The perfect cell's atoms moved by up to 0.06 Å, which gained 0.17 eV, and the defect's structures were given the same moves beforehand. The valence-band top and the gap of 6.33 eV are DD-RSH-CAM's by our DFT code for the crystal's own cell, whose atoms were relaxed likewise, but on a k-mesh and with its symmetry kept. That widened the gap by 0.17 eV. DD-RSH-CAM's share of exact exchange falls from 100% at short range to 21% at long range, which is the inverse of the crystal's electronic permittivity, and is half way between at 0.3 Å. Where a band edge is made of d levels whose shell isn't full, DD-RSH-CAM's gap can be far too wide: by 1 to 3 eV in the monoxides from MnO to NiO (Liu et al., 2020, J. Phys.: Condens. Matter 32, 015502). In our tests it is 0.7 eV too wide in TiO₂, whose shell is empty, and in LiCoO₂, whose cobalt has no moment, it is 6.5 eV where HSE06 gives 4.2.", "At each structure's end our DFT code searched for a lower electronic state, with the net spin free. The atoms were held in that search, so it can miss a state that is lower only once they have moved. For the states that count it found none more than 0.03 eV lower.", "Last, this hybrid relaxed the defect straight from each supplied structure. At +3, +2 and −1 that gave the state that counts, whose gain on relaxing is from there.", "With r²SCAN, VASP also relaxed the states that are stable or nearly so in a larger supercell, of 144 atoms whose images lie 12.5 Å apart, and corrected them likewise. That changed their energies by +0.11 eV at +3, +0.03 eV at +2, +0.01 eV at +1, +0.02 eV at 0 and +0.03 eV at −1. DD-RSH-CAM wasn't run in that cell, and its energies at those charges are given the same changes. Any other charge takes the change of the nearest one that was repeated without a trapped carrier. Where its own electron is spread and not trapped, that state takes the change of the one without it. But the hybrid's state takes 0.00 eV at −1 instead, which is r²SCAN's change for another of its structures or spins.", "As the Fermi level rises through the gap, the defect's charge goes from +3 to +1, then −1. (+3/+1) lies 1.58 eV above the valence-band top and 4.75 eV below the conduction-band bottom. It takes more than one electron at once (negative U), and there the charge +2 lies 0.31 eV higher. (+1/−1) lies 5.70 eV above the valence-band top and 0.63 eV below the conduction-band bottom. It takes more than one electron at once, but there the charge 0 lies 0.04 eV higher, so near that a negative U isn't shown.", "Counting from the valence-band top, the study from r²SCAN's energies, in HSE06's gap of 5.2 eV, has (+3/+1) at 0.69 eV; (+1/0) at 4.81 eV. That puts (+3/+1) 4.52 eV and (+1/0) 0.40 eV below HSE06's conduction-band bottom. That study's energy at a charge of 0 isn't plain r²SCAN's, whose self-interaction tends to spread a carrier. The trapped electron's energy is taken from its orbital, as calculated in the same structure without that carrier.", "At a charge of +1, it has 3 Zr at 2.43 to 2.61 Å and 5 O at 2.64 to 2.81 Å, where O had 3 Zr at 2.05 to 2.14 Å and 3 O at 2.53 to 2.78 Å, and lies 0.7 Å off the site. At a charge of +3, it has 3 Zr at 2.45 to 2.85 Å and 8 O at 2.63 to 2.98 Å, where O had 3 Zr at 2.05 to 2.14 Å and 5 O at 2.53 to 3.01 Å (of which 1 Zr is now 3.04 Å away), and lies 1.1 Å off the site, and one O atom has moved 1.1 Å away from the defect's site, and two O have formed a bond of 1.42 Å. At a charge of −1, it has 3 Zr at 2.43 to 2.59 Å and 6 O at 2.63 to 2.95 Å, where O had 3 Zr at 2.05 to 2.14 Å and 5 O at 2.53 to 3.01 Å, and lies 0.6 Å off the site.", "The defect's own relaxation in DD-RSH-CAM gained 0.67 eV at +3, 0.40 eV at +2, 0.04 eV at +1, 0.08 eV at 0 and 0.45 eV at −1. With self-interaction taken out, the study in r²SCAN traps an electron 0.40 eV from the conduction-band bottom, at a charge of 0. Methods can differ by half an eV or more on such a carrier, even on one structure.", "The following capture's numbers are only for information, and aren't settled, since one of its two states isn't counted as stable. At a charge of +3 the defect can capture an electron from the conduction-band bottom, which frees 4.44 eV. Its luminescence isn't settled, since a carrier has a wide orbital, which in so small a cell gains too much by exchange with itself, so these numbers are only for information. The atoms then move, by 5.0 amu^½ Å in mass-weighted distance, and give 3.79 eV to phonons, so the emission peaks at 0.65 eV. Of that relaxation, 0.11 eV is the correction for the cell's size, mostly for the ions' polarisation beyond it. The motion and its forces are only those within the cell. By the forces that set off that motion, the phonons' mean energy is 29 meV, and so the Huang–Rhys factor is 132. That makes the band 0.78 eV wide at half its height in the cold, and 1.09 eV at 300 K. The two states' parabolas cross 0.03 eV up, which is the classical barrier to capture without light. Any error in DD-RSH-CAM's gap passes into these energies. This capture is at the level (+3/+2), 1.89 eV above the valence-band top and 4.44 eV below the conduction-band bottom. That isn't among the levels above, since the state at a charge of +2 misses being stable by 0.31 eV where it comes nearest. In that state, with one unpaired electron and 77% of the atoms' spin on one O, it has 6 O at 2.41 to 2.92 Å and 3 Zr at 2.44 to 2.91 Å, where O had 3 Zr at 2.05 to 2.14 Å and 3 O at 2.53 to 3.01 Å, and lies 1.0 Å off the site.", "The study stops at a charge of +3, though the defect may have more electrons to lose. So a level may be missing where the Fermi level is low.", "No starting structure in the search itself put a second electron into the first one's distortion, so a state with two may lie lower than any here, which would deepen its level or add one.", "At a charge of +3, some of the holes are in a bond between the host's own O atoms. In DD-RSH-CAM the lowest such bond that we found in the perfect crystal, calculated likewise, has its own level (+2/0) 1.36 eV above the valence-band top. To move two of the defect's holes into one far away would cost 0.44 eV at +3."]}, "run_times": ["HSE06 single point, with a search for lower states, in our DFT code (72 atoms): 295 s on 8 vCPUs (AMD EPYC).", "HSE06 relaxation, with a search for lower states, in our DFT code, 4 runs (72 atoms): 188 to 1,098 s each on 8 vCPUs (AMD EPYC, Intel Xeon).", "HSE06 band edges of the host in our DFT code (12 atoms): 12 s on 16 vCPUs (AMD EPYC).", "HSE06 relaxation of the host's own cell in our DFT code (12 atoms): 41 s on 8 vCPUs (AMD EPYC).", "HSE06 band edges of the host in our DFT code (12 atoms): 31 s on 8 vCPUs (Intel Xeon).", "HSE06 relaxation, with a search for lower states, in our DFT code, 4 runs (72 atoms): 24 to 31 s each on one H200.", "DD-RSH-CAM single point, with a search for lower states, in our DFT code (72 atoms): 439 s on 8 vCPUs (AMD EPYC).", "DD-RSH-CAM relaxation, with a search for lower states, in our DFT code, 4 runs (72 atoms): 479 to 1,263 s each on 8 vCPUs (AMD EPYC).", "DD-RSH-CAM band edges of the host in our DFT code (12 atoms): 20 s on 16 vCPUs (AMD EPYC).", "DD-RSH-CAM relaxation of the host's own cell in our DFT code (12 atoms): 230 s on 8 vCPUs (Intel Xeon).", "DD-RSH-CAM band edges of the host in our DFT code (12 atoms): 51 s on 8 vCPUs (AMD EPYC).", "DD-RSH-CAM relaxation, with a search for lower states, in our DFT code, 4 runs (72 atoms): 29 to 45 s each on one H200.", "HSE06 relaxation, with a search for lower states, in our DFT code (72 atoms): 21 s on one H100.", "HSE06 single point, with a search for lower states, in our DFT code (72 atoms): 18 s on one H100.", "DD-RSH-CAM relaxation, with a search for lower states, in our DFT code (72 atoms): 32 s on one H100.", "DD-RSH-CAM single point, with a search for lower states, in our DFT code (72 atoms): 30 s on one H100.", "HSE06 single point of a reference in our DFT code, 2 runs (2 atoms): 6 to 10 s each on 8 vCPUs (AMD EPYC).", "r²SCAN single point, with a search for lower states, in our DFT code, 4 runs (72 atoms): 36 to 52 s each on 8 vCPUs (AMD EPYC, Intel Xeon).", "r²SCAN single point of a reference in our DFT code, 2 runs (2 atoms): 4 to 9 s each on 8 vCPUs (AMD EPYC)."]}